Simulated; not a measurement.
{"series": "Adatoms on two layers of pseudomorphic W on Ru(0001)", "what_changes": "the adatom", "about": "These values are gathered from the members' own records, and the series may have further members that aren't given here. A pair of members is compared in the methods that have both. The methods disagree on it if two put it in opposite orders, each by more than any stated margin, and it's otherwise too close to tell if one is within that margin. Signs are counted likewise. A percentage is null where the mean size is within the margin. Agreement between methods doesn't show that they're right.", "quantities": [{"quantity": "adsorption energy, in eV", "methods_and_checks": ["Plane-wave PAW in the DFT code. Sites and paths were searched on a learned potential that was corrected to each member's first method, and were converged in every semilocal one, while any hybrid's values are single points. An adsorption energy is from the clean slab and the free atom, and is negative where the atom binds. Against 26 measured adsorption energies of metal atoms, nearly all on metals, r²SCAN+rVV10's median error is 26% (0.53 eV; always guessing the measured median gives 15%), and it binds too strongly in 21. That misses our mark of 10%."], "members": [{"member": "Co", "note": "Its own record lists a doubt.", "r²SCAN+rVV10": -4.467, "PBEsol": -5.339, "RPBE": -4.121}, {"member": "Cu", "note": "Its own record lists a doubt.", "r²SCAN+rVV10": -3.995, "PBEsol": -3.911, "RPBE": -3.158}, {"member": "Ru", "note": "Its own record lists a doubt.", "r²SCAN+rVV10": -6.288, "PBEsol": -7.226, "RPBE": -5.858}, {"member": "W", "note": "Its own record lists a doubt.", "r²SCAN+rVV10": -6.631, "PBEsol": -7.307}], "agreement": {"margin": 0.02, "all methods": {"on_each_member's_sign": {"agree": 4, "disagree": 0}, "on_each_pair's_order": {"agree": 6, "disagree": 0}}, "PBEsol against r²SCAN+rVV10": {"on_each_member's_sign": {"agree": 4, "disagree": 0}, "on_each_pair's_order": {"agree": 6, "disagree": 0}, "mean_difference": -0.601, "mean_absolute_difference_as_percent_of_the_mean_size": 12.0, "mean_absolute_difference_in_changes_between_members_as_percent_of_their_mean_size": 33.5}, "RPBE against r²SCAN+rVV10": {"on_each_member's_sign": {"agree": 3, "disagree": 0}, "on_each_pair's_order": {"agree": 3, "disagree": 0}, "mean_difference": 0.538, "mean_absolute_difference_as_percent_of_the_mean_size": 10.9, "mean_absolute_difference_in_changes_between_members_as_percent_of_their_mean_size": 21.4}}}, {"quantity": "barrier for hopping, in the easiest direction, in eV", "methods_and_checks": ["Plane-wave PAW in the DFT code. Sites and paths were searched on a learned potential that was corrected to each member's first method, and were converged in every semilocal one, while any hybrid's values are single points. A barrier for hopping is the highest saddle on the lowest route that was found from the adatom's lowest site to a copy of it, less that site's energy. On flat faces, mostly of metals, r²SCAN+rVV10's barriers have a median error of 26% against 87 measurements, which misses our mark of 20%. No strained, capped, alloyed or partly covered metal was among them."], "members": [{"member": "Mo", "note": "Its own record lists a doubt.", "PBEsol": 0.184}, {"member": "W", "note": "Its own record lists a doubt.", "PBEsol": 0.18}]}]}